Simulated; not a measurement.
{"series": "Loss of PMe3 from Zr(PMe3)Z4 as a neutral molecule, in the gas", "what_changes": "the ligand Z, which stays", "about": "These values are gathered from the members' own records, and the series may have further members that aren't given here. A pair of members is compared in the methods that have both. The methods disagree on it if two put it in opposite orders, each by more than any stated margin, and it's otherwise too close to tell if one is within that margin. Signs are counted likewise. A percentage is null where the mean size is within the margin. Agreement between methods doesn't show that they're right.", "quantities": [{"quantity": "the reaction's enthalpy at 298 K, in kJ/mol", "methods_and_checks": ["Single points, in Gaussian bases, on PBE0-D3(BJ) structures, with shared vibrational and spin–orbit terms. CCSD(T) is in a triple-zeta basis, with MP2's correction to quadruple zeta. A member may never have been made. The check that follows covers only the members that are marked as within it. On 25 measured binding enthalpies of neutral ligands (mostly CO on transition metals, and amines and ethers on group 13), ωB97M-V is off by a mean of 13 kJ/mol (12%), and misses the marks that were set beforehand."], "members": [{"member": "ZrF4(PMe3) (Z = F)", "ωB97M-V": 78.0, "PBE0-D3(BJ)": 82.8, "r²SCAN-D4": 80.5, "ωB97M(2)": 80.4, "CCSD(T)": 80.7}, {"member": "ZrCl4(PMe3) (Z = Cl)", "ωB97M-V": 97.3, "PBE0-D3(BJ)": 105.1, "r²SCAN-D4": 96.2, "ωB97M(2)": 98.8, "CCSD(T)": 97.2}, {"member": "Zr(NMe2)4(PMe3) (Z = NMe2, dimethylamido)", "ωB97M-V": 49.7, "PBE0-D3(BJ)": 54.0, "r²SCAN-D4": 45.7, "ωB97M(2)": 49.1}, {"member": "Zr(OMe)4(PMe3) (Z = OMe, methoxo)", "ωB97M-V": 42.2, "PBE0-D3(BJ)": 47.4, "r²SCAN-D4": 45.2, "ωB97M(2)": 43.1, "CCSD(T)": 43.9}], "agreement": {"margin": 4.0, "all methods": {"on_each_member's_sign": {"agree": 4, "disagree": 0}, "on_each_pair's_order": {"agree": 5, "disagree": 0, "too_close_to_tell": 1}}, "PBE0-D3(BJ) against ωB97M-V": {"on_each_member's_sign": {"agree": 4, "disagree": 0}, "on_each_pair's_order": {"agree": 6, "disagree": 0}, "mean_difference": 5.52, "mean_absolute_difference_as_percent_of_the_mean_size": 8.3, "mean_absolute_difference_in_changes_between_members_as_percent_of_their_mean_size": 5.6}, "r²SCAN-D4 against ωB97M-V": {"on_each_member's_sign": {"agree": 4, "disagree": 0}, "on_each_pair's_order": {"agree": 5, "disagree": 0, "too_close_to_tell": 1}, "mean_difference": 0.1, "mean_absolute_difference_as_percent_of_the_mean_size": 4.0, "mean_absolute_difference_in_changes_between_members_as_percent_of_their_mean_size": 12.7}, "ωB97M(2) against ωB97M-V": {"on_each_member's_sign": {"agree": 4, "disagree": 0}, "on_each_pair's_order": {"agree": 6, "disagree": 0}, "mean_difference": 1.05, "mean_absolute_difference_as_percent_of_the_mean_size": 2.0, "mean_absolute_difference_in_changes_between_members_as_percent_of_their_mean_size": 5.0}, "CCSD(T) against ωB97M-V": {"on_each_member's_sign": {"agree": 3, "disagree": 0}, "on_each_pair's_order": {"agree": 3, "disagree": 0}, "mean_difference": 1.43, "mean_absolute_difference_as_percent_of_the_mean_size": 2.1, "mean_absolute_difference_in_changes_between_members_as_percent_of_their_mean_size": 5.1}}}, {"quantity": "the length of the bond that breaks, in Å", "methods_and_checks": ["Relaxed in PBE0-D3(BJ), in the DFT code. On 33 measured gas-phase bond lengths, PBE0-D3(BJ) is off by a mean of 0.009 Å (0.5%), and passes the marks that were set beforehand."], "members": [{"member": "ZrF4(PMe3) (Z = F)", "PBE0-D3(BJ)": 2.873}, {"member": "ZrCl4(PMe3) (Z = Cl)", "PBE0-D3(BJ)": 2.791}, {"member": "Zr(NMe2)4(PMe3) (Z = NMe2, dimethylamido)", "PBE0-D3(BJ)": 2.94}, {"member": "Zr(OMe)4(PMe3) (Z = OMe, methoxo)", "PBE0-D3(BJ)": 2.889}]}]}